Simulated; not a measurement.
{"formula": "KF·2H2O", "space_group": "Pmc2_1", "property": "point defect", "of": {"defect": "O on F's site"}, "method": {"name": "r²SCAN+rVV10 supercell at one k-point, searched from several starting structures in PBEsol, corrected for its size, and set against HSE06's band edges", "program": "VASP 6.6.1, with our DFT code for the band edges and the permittivity, and pydefect 0.10.1 for the correction"}, "notes": ["Charges from +1 to −1 were calculated, in a supercell of 64 atoms whose images lie 9.6 Å apart. There, at one mean-value k-point, away from Γ, VASP relaxed ten defect structures with PBEsol, and then, with r²SCAN+rVV10, the best at each charge that the defect held. A relaxation stops, often at its first step in the second functional, once it is predicted to gain under 4 meV more in the first or 8 meV in the second, and that gain is counted. One that runs out of steps may have up to 50 meV left. The size correction (after Kumagai and Oba) uses a static permittivity of 3.7 to 4.6 by axis.", "Only the nearest neighbours are listed, so longer bonds may be left out.", "The remaining notes are on the crystal's structure and ground state.", "The gap in r²SCAN+rVV10 is typically 20 to 30% too narrow, by our tests."], "caution": "Some of these results are doubtful; see the notes after them.", "values": {"stable_charges": null, "transition_levels": null, "formation_energy_with_fermi_level_at_valence_band_top_eV": null, "formation_energy_with_fermi_level_in_mid_gap_eV": null}, "structure": {"cell": {"a": 4.054, "b": 5.099, "c": 8.654}, "sites": [["K", "2a", 0, 0.1093, 0], ["O", "2a", 0, 0.3009, 0.2903], ["O", "2b", 0.5, 0.2068, 0.6048], ["H", "2b", 0.5, 0.2739, 0.7106], ["H", "2b", 0.5, 0.3621, 0.5386], ["H", "4c", 0.1906, 0.4054, 0.3228], ["F", "2b", 0.5, 0.4028, 0.893]], "relaxed_in": "r²SCAN+rVV10", "starting_structure": "a calculated one from the Materials Project"}, "ground_state": {"method": "r²SCAN+rVV10", "program": "our DFT code", "energy_above_hull_meV_per_atom": 0, "magnetic_order": "none"}, "notes_on_the_results": {"notes": ["The band edges are HSE06's, by our DFT code, 7.3 eV apart. Aligned by the mean electrostatic potential, HSE06's valence-band top lies 0.94 eV below r²SCAN+rVV10's, and its conduction-band bottom 0.50 eV above r²SCAN+rVV10's, whose gap is 5.83 eV with the supercell's settings. Unless it is said below, a deep level stays put while those edges move, so its depth changes by that edge's shift.", "The defect's levels aren't settled, since at a charge of +1 the whole cell rearranged. Started from the same rearrangement, the perfect supercell gains nothing that matters in PBEsol, so the rearrangement is the defect's own, and reaches too far for this cell.", "The study goes on without counting those runs of the defect, so none of the numbers below is settled. As the Fermi level rises through the gap, the defect's charge goes from 0 to −1. (0/−1) lies 3.61 eV above the valence-band top and 3.66 eV below the conduction-band bottom. A missing state could only deepen the acceptor level.", "At a charge of −1, it has 4 H at 1.34 to 1.47 Å, where F had 4 H at 1.70 to 1.74 Å, and lies 0.3 Å off the site. At a charge of 0, with one unpaired electron and 87% of the atoms' spin on one O, it has 4 H at 1.65 to 1.77 Å, where F had 4 H at 1.70 to 1.74 Å.", "Formation energy, not settled: 1.84 eV with the Fermi level in mid-gap (1.87 eV at the valence-band top and −1.79 eV at the conduction-band bottom), under the conditions of growth that favour the defect most, with chemical potentials, counted from the elements at 0 K, of −1.10 eV for O and −3.30 eV for F, in equilibrium with O₂ gas at 1000 K and 1 bar, solid KF from the Materials Project and solid KOH·2H₂O from the Materials Project. Under the conditions that favour it least, it costs 0.84 eV more. Where the energy is below zero, the defect would form until it had moved the Fermi level.", "At a charge of 0 the defect can capture an electron from the conduction-band bottom, which frees 3.66 eV. Its luminescence isn't settled, since its levels aren't, so these numbers are only for information. The atoms then move, by 2.8 amu^½ Å in mass-weighted distance, and give 1.56 eV to phonons, so the emission peaks at 2.10 eV. Of that relaxation, 0.58 eV is the correction for the cell's size, mostly for the ions' polarisation beyond it. The motion and its forces are only those within the cell. By the forces that set off that motion, the phonons' mean energy is 198 meV, and so the Huang–Rhys factor is 7.9. That makes the band 1.31 eV wide at half its height in the cold, and 1.31 eV at 300 K. The two states' parabolas cross 0.71 eV up, which is the classical barrier to capture without light. Any error in HSE06's gap passes into these energies.", "At a charge of +1 at least one starting structure didn't settle, or rearranged the whole cell, and is left out.", "These further numbers aren't settled. Another state at a charge of +1 isn't counted, since the whole cell rearranged. If it is counted, then by r²SCAN+rVV10's own states, at +1, 0 and −1, (+1/0) lies 0.95 eV above the valence-band top."], "on_the_method": {"known_error": "This sort of defect wasn't checked systematically, but donors' levels deeper than 0.1 eV were 0.4 eV from measured ones on average, and anion vacancies' 0.6 eV; formation energies were 0.5 eV off for Schottky and Frenkel pairs, nearly all in halides, and a like calculation of neutral oxygen vacancies was 0.8 eV off."}}, "run_times": {"this_property": ["Our DFT code, r²SCAN single point, 2 runs (16 atoms): 8 s (48 k-points) and 15 s (210 k-points) on 4 vCPUs (AMD EPYC).", "Our DFT code, r²SCAN single point with band energies (16 atoms, 48 k-points, bands at 85 k-points): 7 s on 16 vCPUs (AMD EPYC).", "Our DFT code, r²SCAN single point with band energies, 2 runs (16 atoms, 48 k-points): 8 s (bands at 8 k-points) and 10 s (bands at 16 k-points) on 4 vCPUs (AMD EPYC).", "Our DFT code, HSE06 single point (16 atoms, 32 k-points): 20 s on 16 vCPUs (Intel Xeon).", "Our DFT code, r²SCAN single point with band energies (16 atoms, 108 k-points, bands at 4 k-points): 14 s on 4 vCPUs (Intel Xeon).", "Our DFT code, r²SCAN DFPT Γ-point phonons, permittivity and Born charges with their ground state (16 atoms, 48 k-points, further k-points of its own for the field's response): 39 s on 4 vCPUs (AMD EPYC 9R45).", "pydefect, finite-size charge corrections, 12 runs: 2 to 3 s each on 4 vCPUs, summing to 26 s.", "Its runs, timed or not, include those on the perfect crystal, and any on an element, but not those behind its hull of competing phases."]}}